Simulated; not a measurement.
{"material": "amorphous SiO₂/largely crystalline HfO₂ with an oxide layer of Zr, at 10.9×10¹⁴ cations/cm²", "family": "thinner and thicker dipole layers between amorphous silica and largely crystalline hafnia", "design": {"dopant": "Zr", "codopant": null, "share": 50, "cations": 12}, "added_cations_1e14_per_cm2": {"Zr": 10.88}, "method": "Learned potentials made this structure. NEP89 quenched the two films, and PET-MAD relaxed them, and then, with every mass set to 25 u, melted the middle of the stack at 5000 K, held it at 3200 K for 4.5 ps, cooled it to 1400 K in 9 ps and then to 100 K, and relaxed it. r²SCAN at 500 eV (PAW, Γ point, dipole correction) then relaxed it for up to 12 steps, towards 0.12 eV/Å. Atoms tagged 0 stayed where the potentials put them, and those tagged 2 moved as one body. The undoped stacks' and crystalline oxides' values were calculated beforehand in the DFT code, with the same PAW files. A threshold shift is the vacuum step of a blank, which is the same stack with a layer of HfO₂, less this stack's. The blank's layer has as many cations as this one. What HSE06 adds to the blank is taken from a blank with eight. No cell was tested for whether bonds still join the silica to the hafnia.", "check_against_measurements": "At this dose the method failed its check. With La, Al and Y, mean shifts from the blank were 0.37 V off, where predicting no shift gives 0.29, though the three came out in the measured order. From the stack with no layer, which wasn't the check's zero, they were 0.20 V off. The measured values were interpolated or scaled from other doses, and the other elements and quantities are unchecked at this one. No measured shift was compared for Zr.", "limits": "There is no silicon channel, gate metal or fixed charge, and the layer was put at the interface by hand. The potentials have no explicit long-range electrostatics. PET-MAD's energies favour large dipoles more than r²SCAN's do, so it probably exaggerates differences between layers. The slab's free faces can set its gap. The melt's height is fixed by an assumed volume for each oxide, which the added thickness mostly repeats.", "note": "This is one small glass. Its step scatters from glass to glass by 0.6 to 1.2 V, depending on the layer, so only the mean of many is a prediction. A state's shares are as the DFT code divides it among the atoms, and another division would give other shares.", "zero_of_the_shifts": "The blank only adds HfO₂ to HfO₂, which should shift nothing, yet its vacuum step lies 0.41 ± 0.05 V from that of the stack with no layer, for an unknown cause. So the zero of these shifts is unsure by about that much, and those from the blank were mostly more negative than the measured ones. This layer's mean shift is negative from the blank and positive from the stack with no layer, so the calculation doesn't show which way it moves a threshold.", "threshold_shift_of_all_cells_V": {"mean": -0.118, "standard_error": 0.066, "cells": 128, "mean_from_the_stack_with_no_layer": 0.292}, "r2SCAN": {"vacuum_step_hafnia_less_silica_eV": -1.938, "slab_gap_eV": 4.021, "highest_filled_state_shares": {"O": 0.95, "Si": 0.02, "Hf": 0.01, "Zr": 0.02}, "lowest_empty_state_shares": {"O": 0.39, "Si": 0.0, "Hf": 0.61, "Zr": 0.0}, "threshold_shift_V": 0.183, "largest_force_left_eV_per_angstrom": 0.051, "dopants": {"Zr": {"effective_coordination_number": 5.34, "oxygen_bond_angstrom": 2.089, "share_of_its_oxygens_on_Si": 0.22, "share_of_its_oxygens_on_Hf": 0.52}}, "Si_O_Si_bridges": 43, "oxygens_on_one_Si": 10, "O_O_bonds": 0}, "structure_from_the_learned_potentials": {"cell_angstrom": [10.5, 10.5, 31.0], "elements": "O Si O Si O O O O O O Si O Si O O O O Si O Si O O O Si O O Si O O O O Si Si Si O O Si O Si O O O O O O O Si Si Si O Si O Si Si O Si O O O O Si O Si Si O O O O O O Si O O Hf O O Hf Hf Hf Hf O Hf O O Hf O Hf Hf Hf Hf O Hf O O O Hf O O Hf Hf O O O O O O O O O O O Hf Hf O O O O O Hf O Hf Hf O Hf Hf O O O Hf O O O O O O O Hf O O O O O O O O O Zr O Zr O O O O Zr O Zr O Zr Zr Zr O O O Zr O O Zr O O O O Zr O Zr Zr O O O O O", "tags": "011100111010010010100100011001100000111000110001110100000111101111111011211212222112122221111221122112222122121211212221211211122221121111121211111111111111111111111111111111111111", "positions_angstrom": [[3.092, 1.121, 7.852], [0.997, 9.212, 10.884], [5.459, 5.987, 9.845], [6.107, 9.214, 11.19], [2.183, 6.984, 6.061], [3.866, 6.94, 8.102], [1.855, 2.223, 9.824], [0.093, 7.956, 10.384], [4.259, 9.934, 13.386], [9.058, 6.115, 8.77], [3.505, 10.06, 11.956], [5.565, 9.463, 7.694], [1.804, 0.98, 8.818], [0.253, 5.375, 10.641], [3.583, 2.873, 6.038], [0.832, 9.074, 6.7], [9.499, 3.156, 10.522], [8.568, 6.41, 7.26], [1.658, 10.1, 9.689], [7.041, 9.083, 8.256], [3.903, 4.361, 8.335], [2.376, 8.867, 11.773], [1.005, 6.893, 8.373], [4.42, 4.039, 6.821], [9.868, 6.897, 6.37], [7.299, 6.128, 12.143], [5.095, 0.607, 14.154], [9.535, 0.22, 5.692], [8.294, 2.97, 8.321], [2.32, 5.578, 12.918], [4.744, 10.091, 10.871], [8.001, 0.454, 6.224], [0.483, 0.132, 6.426], [3.167, 1.306, 6.247], [6.786, 10.088, 5.486], [8.024, 4.979, 6.637], [3.368, 5.027, 11.88], [6.972, 4.106, 10.462], [8.949, 1.572, 14.923], [7.524, 7.674, 7.502], [7.779, 2.079, 6.046], [0.487, 0.898, 7.873], [6.939, 8.885, 9.84], [9.434, 4.482, 12.83], [7.997, 10.326, 7.753], [5.934, 3.531, 7.028], [3.774, 6.914, 6.457], [8.021, 2.985, 9.96], [2.248, 2.399, 11.385], [10.46, 9.965, 11.878], [7.532, 3.424, 6.969], [4.971, 5.306, 12.259], [3.947, 5.738, 9.208], [5.308, 9.598, 6.097], [4.627, 8.132, 5.746], [0.841, 7.464, 6.849], [4.285, 0.281, 5.68], [7.45, 1.668, 10.773], [5.552, 8.001, 12.057], [10.226, 7.247, 13.176], [7.337, 1.122, 12.299], [4.343, 5.45, 5.993], [10.455, 6.547, 9.573], [6.279, 5.408, 11.132], [5.962, 1.519, 13.095], [2.966, 5.743, 10.457], [2.697, 0.969, 11.97], [3.465, 3.434, 11.594], [7.742, 2.364, 15.64], [1.712, 0.873, 5.615], [10.312, 4.083, 11.545], [7.244, 9.993, 12.128], [3.792, 3.136, 23.507], [6.766, 8.44, 19.827], [2.246, 4.214, 16.762], [8.993, 8.382, 25.462], [1.38, 8.132, 20.06], [10.29, 3.131, 25.09], [2.378, 8.384, 23.989], [5.042, 3.132, 25.091], [6.513, 10.132, 23.699], [0.319, 4.005, 16.465], [10.274, 1.235, 20.647], [9.042, 6.631, 23.504], [9.166, 10.234, 21.374], [8.992, 1.384, 25.461], [10.29, 6.631, 25.089], [10.291, 10.131, 25.09], [7.627, 1.382, 23.986], [1.175, 4.802, 19.619], [2.88, 8.308, 21.786], [3.904, 3.176, 21.324], [6.831, 5.259, 14.593], [9.042, 10.13, 23.504], [3.744, 8.384, 25.465], [6.93, 4.071, 16.201], [5.283, 3.378, 19.543], [3.743, 4.888, 25.466], [2.377, 4.885, 23.99], [3.895, 6.431, 21.366], [8.173, 6.664, 19.761], [0.934, 4.882, 25.512], [3.743, 1.385, 25.464], [8.993, 4.883, 25.462], [1.265, 6.634, 23.701], [2.198, 10.053, 19.93], [9.043, 3.132, 23.503], [6.186, 8.381, 25.51], [2.606, 1.49, 21.856], [6.515, 3.131, 23.701], [10.477, 5.447, 18.085], [5.041, 10.131, 25.091], [1.361, 1.357, 18.977], [7.805, 8.374, 21.773], [6.186, 1.381, 25.512], [0.811, 9.019, 14.57], [1.264, 3.132, 23.702], [1.264, 10.134, 23.702], [7.628, 4.882, 23.986], [7.877, 1.322, 21.911], [2.377, 1.383, 23.99], [9.196, 6.791, 21.477], [10.396, 8.644, 21.391], [7.627, 8.382, 23.986], [3.663, 10.294, 21.347], [2.66, 4.889, 21.877], [0.443, 3.009, 18.341], [3.792, 10.133, 23.506], [5.041, 6.631, 25.09], [6.513, 6.631, 23.699], [3.793, 6.635, 23.506], [0.236, 3.912, 21.037], [9.254, 7.854, 16.222], [0.935, 8.382, 25.514], [8.069, 4.929, 21.758], [6.175, 0.847, 18.111], [9.145, 2.954, 21.381], [5.196, 4.782, 21.609], [0.732, 0.21, 17.555], [0.935, 1.381, 25.514], [6.102, 10.398, 15.257], [6.186, 4.881, 25.512], [5.239, 9.596, 20.307], [5.922, 7.608, 15.666], [7.805, 3.058, 19.909], [2.717, 3.478, 19.671], [4.563, 0.691, 16.954], [2.667, 6.529, 19.708], [5.826, 6.886, 13.685], [7.203, 5.094, 17.997], [4.154, 9.256, 17.207], [0.466, 5.569, 15.003], [5.58, 6.806, 20.22], [1.65, 6.96, 14.238], [1.967, 7.575, 16.328], [0.491, 8.97, 16.657], [7.835, 7.974, 14.075], [7.371, 8.94, 15.938], [8.818, 6.494, 17.745], [3.872, 3.853, 17.828], [0.403, 6.382, 20.679], [4.05, 1.342, 15.1], [9.014, 10.408, 15.277], [6.54, 1.386, 19.924], [10.279, 2.392, 15.332], [7.902, 10.203, 19.852], [9.63, 9.146, 13.479], [4.468, 5.745, 17.552], [3.172, 1.618, 18.044], [8.618, 1.407, 13.282], [0.998, 3.125, 12.094], [6.637, 4.901, 20.062], [8.865, 5.009, 16.096], [4.026, 7.388, 16.529], [8.95, 5.88, 14.08], [0.138, 8.13, 18.504], [5.041, 1.44, 21.288], [3.807, 6.992, 14.501], [7.306, 8.248, 17.882], [5.267, 3.074, 16.691]]}, "structure_after_r2SCAN": {"cell_angstrom": [10.5, 10.5, 31.0], "elements": "O Si O Si O O O O O O Si O Si O O O O Si O Si O O O Si O O Si O O O O Si Si Si O O Si O Si O O O O O O O Si Si Si O Si O Si Si O Si O O O O Si O Si Si O O O O O O Si O O Hf O O Hf Hf Hf Hf O Hf O O Hf O Hf Hf Hf Hf O Hf O O O Hf O O Hf Hf O O O O O O O O O O O Hf Hf O O O O O Hf O Hf Hf O Hf Hf O O O Hf O O O O O O O Hf O O O O O O O O O Zr O Zr O O O O Zr O Zr O Zr Zr Zr O O O Zr O O Zr O O O O Zr O Zr Zr O O O O O", "tags": "011100111010010010100100011001100000111000110001110100000111101111111011211212222112122221111221122112222122121211212221211211122221121111121211111111111111111111111111111111111111", "positions_angstrom": [[3.092, 1.121, 7.852], [0.948, 9.246, 10.834], [5.456, 5.984, 9.834], [6.019, 9.266, 11.13], [2.183, 6.984, 6.061], [3.866, 6.94, 8.102], [1.825, 2.232, 9.819], [0.07, 7.974, 10.346], [4.228, 9.994, 13.332], [9.058, 6.115, 8.77], [3.435, 10.094, 11.918], [5.565, 9.463, 7.694], [1.804, 0.98, 8.818], [0.244, 5.383, 10.632], [3.583, 2.873, 6.038], [0.832, 9.074, 6.7], [9.476, 3.151, 10.531], [8.568, 6.41, 7.26], [1.706, 10.086, 9.665], [7.041, 9.083, 8.256], [3.903, 4.361, 8.335], [2.285, 8.899, 11.801], [1.005, 6.893, 8.373], [4.42, 4.039, 6.821], [9.868, 6.897, 6.37], [7.258, 6.222, 12.138], [4.985, 0.756, 14.045], [9.535, 0.22, 5.692], [8.294, 2.97, 8.321], [2.269, 5.653, 12.883], [4.652, 10.131, 10.804], [8.001, 0.454, 6.224], [0.483, 0.132, 6.426], [3.167, 1.306, 6.247], [6.786, 10.088, 5.486], [8.024, 4.979, 6.637], [3.327, 5.071, 11.871], [7.008, 4.162, 10.504], [8.875, 1.727, 14.825], [7.524, 7.674, 7.502], [7.779, 2.079, 6.046], [0.487, 0.898, 7.873], [6.922, 8.91, 9.838], [9.367, 4.552, 12.787], [7.997, 10.326, 7.753], [5.934, 3.531, 7.028], [3.774, 6.914, 6.457], [8.005, 3.019, 9.945], [2.201, 2.437, 11.381], [10.366, 10.064, 11.717], [7.532, 3.424, 6.969], [4.933, 5.353, 12.248], [3.947, 5.738, 9.208], [5.308, 9.598, 6.097], [4.627, 8.132, 5.746], [0.841, 7.464, 6.849], [4.285, 0.281, 5.68], [7.375, 1.695, 10.681], [5.444, 8.034, 11.947], [10.071, 7.416, 13.017], [7.226, 1.206, 12.215], [4.343, 5.45, 5.993], [10.45, 6.552, 9.561], [6.257, 5.447, 11.143], [5.843, 1.643, 12.962], [2.948, 5.772, 10.438], [2.64, 1.003, 11.964], [3.416, 3.474, 11.595], [7.669, 2.517, 15.539], [1.712, 0.873, 5.615], [10.274, 4.106, 11.538], [7.127, 10.073, 12.086], [3.728, 3.441, 23.311], [6.681, 8.724, 19.66], [2.169, 4.457, 16.535], [8.928, 8.687, 25.266], [1.278, 8.438, 19.86], [10.225, 3.436, 24.894], [2.314, 8.688, 23.793], [4.977, 3.436, 24.896], [6.448, 10.436, 23.504], [0.234, 4.222, 16.278], [10.179, 1.519, 20.448], [8.977, 6.935, 23.308], [9.072, 10.528, 21.177], [8.928, 1.689, 25.266], [10.225, 6.936, 24.894], [10.226, 10.435, 24.895], [7.562, 1.686, 23.79], [1.104, 5.116, 19.43], [2.79, 8.606, 21.604], [3.827, 3.472, 21.123], [6.695, 5.432, 14.534], [8.977, 10.435, 23.309], [3.679, 8.689, 25.269], [6.854, 4.23, 16.092], [5.224, 3.616, 19.378], [3.678, 5.193, 25.27], [2.312, 5.189, 23.794], [3.799, 6.74, 21.162], [8.091, 6.927, 19.585], [0.869, 5.186, 25.316], [3.678, 1.69, 25.268], [8.928, 5.188, 25.267], [1.2, 6.938, 23.505], [2.095, 10.347, 19.759], [8.978, 3.437, 23.308], [6.122, 8.686, 25.314], [2.523, 1.802, 21.661], [6.45, 3.436, 23.505], [10.412, 5.713, 17.886], [4.976, 10.436, 24.895], [1.223, 1.59, 18.772], [7.723, 8.666, 21.588], [6.121, 1.686, 25.317], [0.664, 9.208, 14.376], [1.199, 3.437, 23.507], [1.2, 10.438, 23.506], [7.563, 5.186, 23.79], [7.791, 1.62, 21.714], [2.312, 1.688, 23.794], [9.118, 7.083, 21.28], [10.294, 8.937, 21.189], [7.562, 8.687, 23.791], [3.572, 10.59, 21.157], [2.574, 5.202, 21.68], [0.366, 3.28, 18.161], [3.728, 10.438, 23.31], [4.976, 6.936, 24.894], [6.448, 6.936, 23.504], [3.728, 6.939, 23.31], [0.155, 4.198, 20.825], [9.142, 8.025, 16.052], [0.87, 8.687, 25.318], [7.984, 5.218, 21.578], [6.053, 1.082, 17.972], [9.07, 3.25, 21.18], [5.103, 5.079, 21.421], [0.597, 0.458, 17.364], [0.87, 1.686, 25.318], [6.006, 10.633, 15.175], [6.121, 5.185, 25.316], [5.16, 9.877, 20.161], [5.766, 7.844, 15.57], [7.739, 3.344, 19.712], [2.68, 3.855, 19.472], [4.441, 0.926, 16.816], [2.585, 6.869, 19.496], [5.694, 7.029, 13.645], [7.106, 5.325, 17.836], [3.989, 9.499, 17.095], [0.35, 5.788, 14.844], [5.497, 7.096, 20.047], [1.553, 7.147, 14.073], [1.825, 7.816, 16.143], [0.335, 9.22, 16.444], [7.687, 8.154, 13.969], [7.253, 9.138, 15.802], [8.725, 6.703, 17.57], [3.764, 4.092, 17.626], [0.337, 6.676, 20.51], [3.899, 1.498, 14.939], [8.952, 10.571, 15.205], [6.449, 1.679, 19.753], [10.204, 2.565, 15.186], [7.821, 10.483, 19.661], [9.469, 9.307, 13.314], [4.379, 5.977, 17.429], [3.06, 1.878, 17.91], [8.51, 1.496, 13.193], [0.954, 3.152, 12.104], [6.541, 5.175, 19.885], [8.776, 5.172, 15.948], [3.87, 7.619, 16.427], [8.824, 6.04, 13.909], [0.042, 8.4, 18.317], [4.948, 1.722, 21.116], [3.687, 7.161, 14.408], [7.22, 8.486, 17.731], [5.16, 3.261, 16.511]]}, "run_times": ["melt and quench of 2 cells with the learned potential PET-MAD, 64 runs (180 atoms): 3,702 to 5,894 s each on 4 vCPUs (AMD EPYC, Intel Xeon).", "r²SCAN relaxation, 128 runs (180 atoms): 91 to 1,520 s each on 16 vCPUs (AMD EPYC, Intel Xeon).", "HSE06 single point, 4 runs (180 atoms): 464 to 622 s each on 16 vCPUs (AMD EPYC)."]}